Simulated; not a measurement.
{"material": "P6₃/mmc CuS(0001) on I4/mmm MoSi₂(001)", "family": "joints between two conductors", "design": {"substrate": "MoSi2", "film": "CuS", "fit": 1}, "method": "One abrupt interface between two stoichiometric slabs in vacuum, at 0 K, with the film strained to the substrate. Indices are on the axes of each space group's standard setting. Each crystal was relaxed beforehand in r²SCAN+rVV10 in VASP. The learned potential PET-MAD ranked its faces and endings, and with D3 chose the arrangement, and but for magnetic metals and some other magnets set the film's thinning and inner displacements and each slab's far face, which DFT holds as they are. r²SCAN+rVV10 in our DFT code (PAW, 480 eV, dipole correction) relaxed up to 6 Å on each side of the interface, and the same atoms of each slab alone, for up to three pairs of endings. The values are those of the pair with the highest work of separation less the cost of its two cuts, which is the potential's less what the bare slabs gain in DFT.", "check_against_measurements": {"summary": "The works were compared with published values for 30 pairs. The 6 pairs of solid elements, whose values rest on estimated surface energies, were 0.27 J/m² off (root mean square), but the 24 of a metal on a carbide, nitride or boride, mostly measured as liquid drops and then raised by 28% (the median by which the solid metals' calculated surface energies exceed their liquids' measured surface tensions), were 1.3 J/m² too high on average, and their differences hardly beat predicting none (1.15 against 1.26 J/m²). The work functions of 41 faces, nearly all of elements, were 0.31 eV off, and 0.11 eV too low on average. Works between other compounds, and the distance, are unchecked. About a fifth of the library was added after this comparison: most of its magnets, ordered alloys and semimetals, every crystal of over 24 atoms, and those with Pr, Nd or a noble gas.", "properties": {"work of separation": {"bar": "missed, with an error in a change of 1.18 J/m², against a bar of 0.45 and 1.44 for predicting no change", "least_change_taken_as_resolved": "1.45 J/m²"}, "contact potential": {"bar": "missed, with an error in a change of 0.41 eV, against a bar of 0.30 and 0.82 for predicting no change", "least_change_taken_as_resolved": "0.45 eV"}}}, "warnings": ["Nothing tests how far the two crystals would react in time, or whether this interface could be grown. Other faces, endings or oxygen contents can give very different values."], "substrate": {"formula": "MoSi2", "space_group": "I4/mmm", "lattice_lengths_A": [3.198, 3.198, 7.817], "face": "(001)", "cells_in_the_ending": 1, "outer_planes_before_relaxing": "Si, Mo at 1.3 Å, Si at 2.6 Å", "on_the_relaxed_bare_face": "each element's outermost atom lies at a depth of 0.0 Å for Si and 1.2 Å for Mo", "bare_work_function_eV": 4.6}, "film": {"formula": "CuS", "space_group": "P6_3/mmc", "lattice_lengths_A": [3.755, 3.755, 16.253], "face": "(0001)", "cells_in_the_ending": 1, "outer_planes_before_relaxing": "CuS, Cu at 2.3 Å", "on_the_relaxed_bare_face": "each element's outermost atom lies at a depth of 0.0 Å for S and 0.0 Å for Cu", "note": "The lattice lengths are the unstrained crystal's, and the bare levels the strained film's.", "bare_work_function_eV": 5.64}, "fit": "5 cells of CuS(0001) on 6 of MoSi₂(001), with [1-100] along [100], in 61.4 Å² and 114 atoms; the film is strained by +2.2% and −1.7% in the plane and −0.1% along its normal", "values": {"work_of_separation_J_per_m2": 1.84, "shortest_distance_across_A": 2.25, "contact_potential_eV": 1.03}, "standard_errors": {"work_of_separation_J_per_m2": 0.03, "contact_potential_eV": 0.92, "shortest_distance_across_A": 0.02}, "definitions": {"work_of_separation_J_per_m2": "The energy to part the interface into two relaxed slabs, with the film still strained.", "shortest_distance_across_A": "The shortest distance between an atom of the substrate and one of the film.", "contact_potential_eV": "The film's work function less the substrate's, on the bare faces that join.", "standard_errors": "Rough allowances for tied endings, a field in a slab, charge in r²SCAN's bands or a semimetal's gap on the k-mesh. They aren't statistical, and leave out the method's own error."}, "search": ["the learned potential PET-MAD, with D3's dispersion, relaxed 32 placings of 2 pairs of endings, and has a work of separation of 2.08 J/m² for this one", "MoSi₂ ends, before relaxing and in one cell of its face, in Si, Mo at 1.3 Å, Si at 2.6 Å", "CuS ends, before relaxing and in one cell of its face, in CuS, Cu at 2.3 Å"], "other_endings": ["in the same DFT with CuS ending in Cu, S at 0.7 Å, S at 2.8 Å, which ranks 0.05 J/m² behind: contact potential −0.81 eV and work of separation 1.78 J/m², with a bare work function of 3.79 eV for CuS and S–Si nearest across (its joined cell's furthest atom, of S, moved 0.49 Å)", "another pair of endings ties with the first, in this ranking or in the potential's alone, so its values could have come first"], "bonding": "shortest distance across 2.25 Å (Cu–Si, the film's atom first); contacts within 1.17 times their covalent radii and 0.7 Å of both atoms' shortest: Cu–Si 19.6 per nm² at 2.25–2.60 Å, S–Si 4.9 per nm² at 2.28–2.52 Å, Cu–Mo 4.9 per nm² at 2.76–2.81 Å", "structure": {"cell_A": [[-6.396, 0.0, 0.0], [-3.198, -9.594, 0.0], [0.0, 0.0, 40.32]], "symbols": "Si Mo Si Si Mo Si Si Mo Si Si Mo Si Si Mo Si Si Mo Si Si Mo Si Si Mo Si Si Mo Si Si Mo Si Si Mo Si Si Mo Si Si Mo Si Si Mo Si Si Mo Si Si Mo Si Si Mo Si Si Mo Si Cu S S Cu Cu S Cu S S Cu Cu S Cu S S Cu Cu S Cu S S Cu Cu S Cu S S Cu Cu S Cu S S Cu Cu S Cu S S Cu Cu S Cu S S Cu Cu S Cu S S Cu Cu S Cu S S Cu Cu S", "substrate_atoms": 54, "positions_from_the_learned_potential_A": [[-4.79, -4.8, 7.23], [-6.4, -6.4, 8.47], [-4.8, -4.8, 9.73], [-3.2, -3.2, 11.03], [-4.8, -4.8, 12.3], [-6.4, -6.39, 13.59], [-4.8, -4.8, 14.88], [-6.4, -6.36, 16.14], [-4.78, -4.84, 17.45], [-4.79, -1.6, 7.23], [-6.4, -3.2, 8.47], [-4.8, -1.6, 9.73], [-6.4, -9.59, 11.03], [-4.8, -1.6, 12.3], [-6.39, -3.2, 13.59], [-4.81, -1.6, 14.88], [-6.38, -3.17, 16.16], [-4.66, -1.62, 17.44], [-7.99, -4.8, 7.23], [-3.2, -6.4, 8.47], [-7.99, -4.8, 9.73], [-6.4, -3.2, 11.03], [-1.6, -4.8, 12.3], [-3.19, -6.39, 13.6], [-1.6, -4.79, 14.88], [-3.18, -6.42, 16.16], [-1.59, -4.75, 17.44], [-1.6, -1.6, 7.23], [-3.2, -3.2, 8.47], [-1.6, -1.6, 9.73], [-3.2, -9.59, 11.03], [-1.6, -1.6, 12.3], [-3.2, -3.2, 13.59], [-1.59, -1.6, 14.86], [-3.2, -3.23, 16.14], [-1.75, -1.59, 17.33], [-4.79, -8.0, 7.23], [-3.2, -0.0, 8.47], [-4.8, -8.0, 9.73], [-3.2, -6.4, 11.03], [-4.8, -7.99, 12.3], [-6.4, -9.59, 13.58], [-4.79, -7.99, 14.86], [-3.22, -0.0, 16.11], [-4.95, -8.01, 17.33], [-7.99, -8.0, 7.23], [-6.4, -0.0, 8.47], [-7.99, -8.0, 9.73], [-6.4, -6.4, 11.03], [-7.99, -7.99, 12.3], [-9.59, -9.59, 13.6], [-8.0, -7.99, 14.88], [-9.59, -9.59, 16.17], [-7.86, -7.97, 17.44], [-7.68, -7.67, 33.09], [-5.51, -7.68, 32.9], [-5.47, -7.65, 30.71], [-6.49, -9.56, 30.03], [-7.51, -7.65, 27.72], [-6.49, -9.57, 27.72], [-6.46, -9.57, 25.4], [-5.43, -7.65, 24.71], [-5.43, -7.65, 22.59], [-7.61, -7.67, 22.02], [-6.34, -9.59, 18.87], [-7.55, -7.73, 19.68], [-4.48, -9.59, 33.09], [-5.51, -0.0, 32.9], [-8.66, -9.56, 30.71], [-6.49, -1.89, 30.03], [-4.31, -9.57, 27.72], [-6.49, -1.9, 27.72], [-6.46, -1.89, 25.4], [-8.63, -9.57, 24.71], [-8.64, -9.58, 22.61], [-4.42, -9.58, 22.0], [-6.54, -1.9, 18.88], [-1.08, -0.0, 19.79], [-1.29, -3.84, 33.09], [-5.51, -3.84, 32.9], [-5.47, -3.81, 30.71], [-6.49, -5.73, 30.03], [-7.51, -3.81, 27.72], [-6.49, -5.73, 27.72], [-6.46, -5.73, 25.4], [-5.43, -3.81, 24.71], [-5.45, -3.81, 22.59], [-7.62, -3.85, 21.95], [-6.46, -5.87, 18.93], [-7.5, -3.89, 19.66], [-4.48, -1.92, 33.09], [-2.31, -1.92, 32.9], [-2.27, -1.89, 30.71], [-3.29, -3.81, 30.03], [-4.31, -1.89, 27.72], [-3.29, -3.81, 27.72], [-3.26, -3.81, 25.4], [-2.23, -1.89, 24.71], [-2.23, -1.92, 22.6], [-4.41, -1.9, 22.02], [-3.25, -3.71, 18.93], [-4.35, -1.85, 19.68], [-4.48, -5.75, 33.09], [-2.31, -5.76, 32.9], [-2.27, -5.73, 30.71], [-3.29, -7.64, 30.03], [-4.31, -5.73, 27.72], [-3.29, -7.65, 27.72], [-3.26, -7.65, 25.4], [-2.23, -5.73, 24.71], [-2.25, -5.75, 22.59], [-4.42, -5.71, 21.95], [-3.34, -7.7, 18.88], [-4.3, -5.7, 19.66]], "relaxed_positions_A": [[-4.79, -4.8, 7.23], [-6.4, -6.4, 8.47], [-4.8, -4.8, 9.73], [-3.2, -3.2, 11.03], [-4.8, -4.8, 12.3], [-6.4, -6.4, 13.6], [-4.79, -4.79, 14.92], [-6.41, -6.38, 16.2], [-4.79, -4.83, 17.47], [-4.79, -1.6, 7.23], [-6.4, -3.2, 8.47], [-4.8, -1.6, 9.73], [-6.4, -9.59, 11.03], [-4.8, -1.6, 12.3], [-6.39, -3.21, 13.62], [-4.81, -1.6, 14.92], [-6.39, -3.18, 16.19], [-4.61, -1.61, 17.52], [-7.99, -4.8, 7.23], [-3.2, -6.4, 8.47], [-7.99, -4.8, 9.73], [-6.4, -3.2, 11.03], [-1.6, -4.8, 12.3], [-3.2, -6.38, 13.62], [-1.6, -4.8, 14.92], [-3.2, -6.41, 16.19], [-1.6, -4.76, 17.46], [-1.6, -1.6, 7.23], [-3.2, -3.2, 8.47], [-1.6, -1.6, 9.73], [-3.2, -9.59, 11.03], [-1.6, -1.6, 12.3], [-3.2, -3.2, 13.6], [-1.58, -1.6, 14.91], [-3.21, -3.21, 16.2], [-1.76, -1.58, 17.39], [-4.79, -8.0, 7.23], [-3.2, -0.0, 8.47], [-4.8, -8.0, 9.73], [-3.2, -6.4, 11.03], [-4.8, -7.99, 12.3], [-6.4, -9.59, 13.59], [-4.78, -7.99, 14.91], [-3.21, 0.0, 16.16], [-4.96, -8.01, 17.39], [-7.99, -8.0, 7.23], [-6.4, -0.0, 8.47], [-7.99, -8.0, 9.73], [-6.4, -6.4, 11.03], [-7.99, -7.99, 12.3], [-9.59, -9.59, 13.62], [-8.01, -8.0, 14.92], [-9.56, -9.59, 16.24], [-7.81, -7.98, 17.52], [-7.68, -7.69, 33.19], [-5.51, -7.69, 33.0], [-5.47, -7.66, 30.82], [-6.5, -9.58, 30.13], [-7.51, -7.67, 27.83], [-6.49, -9.58, 27.83], [-6.47, -9.58, 25.5], [-5.43, -7.66, 24.81], [-5.43, -7.66, 22.7], [-7.61, -7.68, 22.11], [-6.32, -9.59, 18.92], [-7.57, -7.7, 19.77], [-4.49, -9.61, 33.19], [-5.51, -0.01, 33.0], [-8.67, -9.58, 30.82], [-6.5, -1.9, 30.13], [-4.32, -9.58, 27.83], [-6.49, -1.91, 27.83], [-6.47, -1.91, 25.5], [-8.63, -9.58, 24.81], [-8.65, -9.59, 22.72], [-4.42, -9.58, 22.1], [-6.52, -1.84, 18.9], [-1.08, 0.01, 19.89], [-1.29, -3.85, 33.19], [-5.51, -3.85, 33.0], [-5.47, -3.82, 30.82], [-6.5, -5.74, 30.13], [-7.51, -3.83, 27.83], [-6.49, -5.75, 27.83], [-6.47, -5.74, 25.5], [-5.43, -3.83, 24.81], [-5.45, -3.82, 22.7], [-7.62, -3.86, 22.02], [-6.44, -5.79, 18.94], [-7.48, -3.82, 19.76], [-4.49, -1.93, 33.19], [-2.31, -1.93, 33.0], [-2.27, -1.9, 30.82], [-3.3, -3.82, 30.13], [-4.32, -1.91, 27.83], [-3.29, -3.83, 27.83], [-3.27, -3.83, 25.5], [-2.23, -1.91, 24.81], [-2.24, -1.92, 22.7], [-4.41, -1.9, 22.11], [-3.23, -3.78, 18.95], [-4.37, -1.87, 19.77], [-4.49, -5.77, 33.19], [-2.31, -5.77, 33.0], [-2.27, -5.74, 30.82], [-3.3, -7.66, 30.13], [-4.32, -5.75, 27.83], [-3.29, -7.67, 27.83], [-3.27, -7.66, 25.5], [-2.23, -5.75, 24.81], [-2.26, -5.75, 22.7], [-4.42, -5.72, 22.02], [-3.32, -7.74, 18.9], [-4.28, -5.75, 19.76]], "largest_force_eV_per_A": 0.073}, "run_times": ["structure search with the learned potential PET-MAD and D3 (114 atoms): 152 s on 16 vCPUs (AMD EPYC).", "r²SCAN+rVV10 relaxation of a slab in our DFT code, 5 runs (54 to 114 atoms): 84 to 561 s each on 16 vCPUs (Intel Xeon).", "r²SCAN+rVV10 single point of a slab in our DFT code, 5 runs (54 to 114 atoms): 115 to 741 s each on 16 vCPUs (Intel Xeon)."]}